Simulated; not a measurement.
{"formula": "Ti4NbC4", "space_group": "I4/m", "property": "surface energy and work function", "of": {"face": "(1 1 0)", "terminations": ["TiC, with C at 0.96 Å beneath it as cut", "Nb, with TiC at 0.99 Å beneath it as cut"]}, "method": {"name": "r²SCAN on a slab", "program": "dft", "known_error": "In our r²SCAN tests, work functions were 0.2 eV too low on average and up to 0.7 (37 faces of 16 crystals), and five elements' mean surface energies within 21% of measurement; compounds' are untested."}, "notes": ["The surface stress is rough: in our test on one face of a metal, it went from 0.8 to 1.9 N/m with the mesh and the thickness.", "The cut breaks 28.4 Ti–Nb (2.98 to 3.16 Å), 19.0 Ti–Ti (3.03 to 3.28 Å), 9.5 Nb–C (2.19 Å) and 9.5 Ti–C (2.16 Å) bonds per nm², for the two new faces together.", "The slab's two sides differ, so its energy and stress are their means, and any pair of numbers is in the order of the terminations.", "The slab is bare and stoichiometric. A learned potential (PET-OMat) chose its cut and starting positions, from which r²SCAN relaxed it, with its middle held. A reconstruction may have been missed, and no other thickness was tried."], "values": {"mean_surface_energy_J_per_m2": 2.83, "work_function_eV": [3.9, 2.8], "mean_tensile_surface_stress_averaged_over_directions_N_per_m": 1.4, "outer_atoms_move_out_from_slab_middle_A": [{"C": -0.06, "Ti": -0.1}, {"Nb": -0.15}]}, "structure": {"cell": {"a": 6.932, "c": 4.303}, "sites": [["Ti", "8h", 0.1848, 0.3889, 0], ["Nb", "2a", 0, 0, 0], ["C", "8h", 0.099, 0.7005, 0]], "relaxed_in": "r²SCAN", "starting_structure": "a calculated one from the Alexandria database", "slab": {"atoms": 27, "thickness_A": 14.7, "surface_cell": {"a": 4.3, "b": 5.35, "gamma": 66.3}}}, "ground_state": {"method": "r²SCAN", "program": "dft", "energy_above_hull_meV_per_atom": 41, "magnetic_order": "none"}, "notes_on_the_results": {"notes": ["Another cut of this face gives 2.88 J/m²."]}, "run_times": {"this_property": ["The learned potential PET-OMat, first guess at the structure, which DFT may not use (9 atoms): 10 s on 4 vCPUs (Intel Xeon).", "The learned potential PET-OMat, screening and relaxations of candidate slabs, 3 runs (at most 112 atoms): from 35 s (1 face) to 3.2 min (14 faces) on 16 vCPUs (AMD EPYC), summing to 4.5 min.", "r²SCAN relaxation in a fixed cell (45 atoms, 36 k-points, cell with vacuum, 6 steps): 38 s on 16 vCPUs (AMD EPYC).", "r²SCAN single point, 2 runs: 37 s (45 atoms, 64 k-points, cell with vacuum) and 45 s (9 atoms, 1,984 k-points) on 16 vCPUs (AMD EPYC).", "r²SCAN relaxation in a fixed cell, 3 runs (cell with vacuum): from 22 s (27 atoms, 49 k-points, 5 steps) to 48 s (54 atoms, 36 k-points, 6 steps) on 16 vCPUs (AMD EPYC), summing to 1.8 min.", "r²SCAN single point, 5 runs: from 95 s (27 atoms, 121 k-points, cell with vacuum) to 4.9 min (27 atoms, 169 k-points, cell with vacuum) on 4 vCPUs, summing to 16 min.", "r²SCAN single point (9 atoms, 2,178 k-points): 53 s on 16 vCPUs (Intel Xeon Platinum 8375C).", "Together these used 3.6 vCPU-hours.", "These runs were for 4 cuts of its faces together."]}}